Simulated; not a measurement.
{"formula": "Sb2Te2S", "space_group": "R-3m", "property": "point defect", "of": {"defect": "S vacancy"}, "method": {"name": "DD-RSH-CAM supercell at one k-point, with the atoms held where r²SCAN+rVV10 left them after a search in PBEsol, and corrected for its size", "program": "VASP 6.6.1, with our DFT code for the band gap and the permittivities, and pydefect 0.10.1 for the correction", "known_error": "Seven anion vacancies' levels were 0.2 eV from measured ones on average."}, "notes": ["Those differ slightly, which adds to the error of any difference between the runs, and can by itself fail a check.", "The remaining notes are on the crystal's structure and ground state.", "Without spin–orbit coupling, a narrow gap in r²SCAN+rVV10 of a compound of Sb, Te, Hg or Tl can be too wide as well as too narrow.", "With spin–orbit coupling a gap in r²SCAN+rVV10 is usually too narrow, so it needn't be nearer the real one than the gap without."], "caution": "Some of these results are doubtful; see the notes after them.", "structure": {"cell": {"a": 4.156, "c": 30.055}, "sites": [["Sb", "6c", 0, 0, 0.3887], ["Te", "6c", 0, 0, 0.2199], ["S", "3a", 0, 0, 0]], "relaxed_in": "r²SCAN+rVV10", "starting_structure": "a calculated one from the Alexandria database"}, "values": {"host_band_gap_eV": 0.31, "stable_charges": null, "transition_levels": [{"charges": "+2/+1", "above_valence_band_eV": null, "below_conduction_band_eV": null}, {"charges": "+1/0", "above_valence_band_eV": null, "below_conduction_band_eV": null}]}, "ground_state": {"method": "r²SCAN+rVV10", "program": "our DFT code", "energy_above_hull_meV_per_atom": 2, "magnetic_order": "none"}, "notes_on_the_results": {"notes": ["Charges from +2 to 0 were calculated, in a supercell of 50 atoms whose images lie 11.0 Å apart. There, at one mean-value k-point, away from Γ, VASP relaxed six defect structures with PBEsol, and then, with r²SCAN+rVV10, the best at each charge that the defect held. A relaxation stops, often at its first step in the second functional, once it is predicted to gain under 4 meV more in the first or 8 meV in the second, and that gain is counted. One that runs out of steps may have up to 50 meV left. The size correction (after Kumagai and Oba) uses a static permittivity of 17 to 156 by axis, from our DFT code's perturbation theory with r²SCAN. That functional gives this crystal a direct gap of only 0.30 eV, so the permittivity is a rough one, from a coarse k-mesh that avoids the points of high symmetry.", "VASP then ran DD-RSH-CAM on three of the defect's structures and on the perfect cell, with the atoms held. Those are the states that were stable in r²SCAN or might become so, and the hybrid hasn't tested any other charge. The valence-band top is the perfect cell's highest level, moved by r²SCAN's step from its k-point to the true top, and the gap of 0.3 eV is DD-RSH-CAM's by our DFT code. Spin–orbit coupling is left out, and may narrow that gap by up to a few tenths of an eV. DD-RSH-CAM's share of exact exchange falls from 100% at short range to 4% at long range, which is the inverse of the crystal's electronic permittivity, and is half way between at 0.4 Å.", "The study in r²SCAN has these doubts. A separate search, for the crystal's doping limits, found this defect lower, with a formation energy at the valence-band top of 2.05 eV at a charge of −3. So which charges are stable isn't settled, nor is any level or energy that this undercuts. The hybrid ran only on its structures, so a level beside a charge of +2, +1, 0 and −3 isn't settled here either.", "As the Fermi level rises through the gap, the defect's charge seems to go from +2 to +1, then 0. (+2/+1) is shallow: no deeper state of its electron was found, and a hydrogen-like model with a calculated band mass of 0.14 free-electron masses binds it by under 0.01 eV. (+1/0) is shallow: no deeper state of its electron was found, and a hydrogen-like model with a calculated band mass of 0.14 free-electron masses binds it by under 0.01 eV. No negative state was found to be stable in the gap.", "Counting from the valence-band top, the study from r²SCAN+rVV10's energies, in HSE06's gap of 0.5 eV, has (+2/+1) shallow, under 0.01 eV from the conduction-band bottom by a hydrogen-like model; (+1/0) shallow, under 0.01 eV from the conduction-band bottom by a hydrogen-like model. Not all of that study's levels are settled.", "At a charge of +2, its 6 nearest Sb (at first 2.92 Å away) move about 0.05 Å inwards.", "In DD-RSH-CAM some of the charge is in a band at a charge of +1, so that state is left out.", "No run was made at a negative charge, since the search stops where PBEsol shows no level of the defect's own for more electrons, so such a state isn't ruled out.", "These further numbers aren't settled. A state at a charge of +1 isn't counted, since some of the charge is in a band. If it is counted, then by DD-RSH-CAM's own states, at +2, +1 and 0, (+2/+1) lies 0.17 eV inside the conduction band. The energy of so spread an electron depends on the cell. At its one k-point, the perfect crystal's lowest empty level lies 0.43 eV above the conduction-band bottom, and the electron gains up to 0.07 eV by exchange with itself."]}, "run_times": {"this_property": ["Our DFT code, r²SCAN DFPT permittivity and Born charges with their ground state (5 atoms, 338 k-points, further k-points of its own for the field's response): 46 s on 16 vCPUs (AMD EPYC).", "Our DFT code, RPA@r²SCAN dielectric matrix at one q-point with its ground state (5 atoms, 4 k-points, 1,345 empty bands, 150 eV screening cutoff): 11 s on 16 vCPUs (AMD EPYC).", "Our DFT code, DD-RSH-CAM single point (5 atoms, 100 k-points): 28 s on 16 vCPUs (AMD EPYC).", "Our DFT code, DD-RSH-CAM's screened stand-in single point with band energies, 4 runs (5 atoms, 100 k-points): from 42 s (bands at 3 k-points) to 53 s (bands at 4 k-points) on 16 vCPUs (AMD EPYC), summing to 3.2 min.", "Our DFT code, r²SCAN single point, 2 runs (5 atoms): 6 s (100 k-points) and 8 s (338 k-points) on 4 vCPUs (AMD EPYC).", "Our DFT code, r²SCAN single point with band energies, 4 runs (5 atoms): from 4 s (121 k-points, bands at 4 k-points) to 7 s (169 k-points, bands at 88 k-points) on 4 vCPUs (AMD EPYC), summing to 23 s.", "Our DFT code, HSE06 single point with band energies (5 atoms, 100 k-points, bands at 4 k-points): 38 s on 16 vCPUs (AMD EPYC).", "Our DFT code, r²SCAN DFPT permittivity and Born charges with their ground state (5 atoms, 64 k-points): 3.6 min on 4 vCPUs (AMD EPYC).", "Our DFT code, r²SCAN DFPT Γ-point phonons with their ground state (5 atoms, 64 k-points): 7.0 min on 4 vCPUs (AMD EPYC).", "pydefect, finite-size charge corrections, 6 runs: 3 to 4 s each on 4 vCPUs (AMD EPYC), summing to 21 s.", "Its runs, timed or not, include those on the perfect crystal, and the semilocal search for the defect's structures."]}}